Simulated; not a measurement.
{"formula": "MnAuGa", "space_group": "Immm", "property": "electric field gradients and quadrupole couplings", "method": {"name": "r²SCAN", "program": "dft", "known_error": "These runs use the DFT code's usual PAW data, as the ground state did."}, "notes": ["The gradients are for atoms at rest. Vzz is the tensor's principal value of largest size. A coupling is the size of eQVzz/h, for the isotope's tabulated quadrupole moment Q (Stone, IAEA, INDC(NDS)-0833, 2021).", "Spin–orbit coupling is left out, which can move the gradients at and beside Au. In our tests it moved some heavy elements' by next to nothing, and Bi's in Bi₂Se₃ by over half.", "The gradients are those of the magnetic state, whose order, uneven filling of the orbitals or slight distortion can give a site a gradient or an asymmetry that the structure's symmetry forbids. Where it makes a site's atoms differ, the largest is given. An NQR line leaves out the hyperfine field of that order, which would split it.", "The remaining notes are on the crystal's structure and ground state.", "r²SCAN can give a metal moments that are too large, or that the real one lacks, and can choose the wrong order.", "r²SCAN's large moments on Mn made several metals' volumes over 5% too large in our tests."], "caution": "Some of these results are doubtful; see the notes after them.", "values": {"sites": {"Mn": {"Vzz_1e21_V_per_m2": -1.07, "asymmetry": 0.9, "isotope": "55Mn", "quadrupole_coupling_size_MHz": 8.53, "highest_NQR_line_MHz": 2.3}, "Au": {"Vzz_1e21_V_per_m2": 22.8, "asymmetry": 0.37, "Vzz_axis": "along b", "isotope": "197Au", "quadrupole_coupling_size_MHz": 302, "highest_NQR_line_MHz": 154}, "Ga": {"Vzz_1e21_V_per_m2": 8.81, "asymmetry": 0.29, "isotope": "69Ga", "quadrupole_coupling_size_MHz": 36.4, "highest_NQR_line_MHz": 18.5}}}, "structure": {"cell": {"a": 4.407, "b": 5.726, "c": 7.738}, "sites": [["Mn", "4g", 0, 0.251, 0], ["Au", "4i", 0, 0, 0.3235], ["Ga", "4j", 0.5, 0, 0.1635]], "relaxed_in": "r²SCAN", "starting_structure": "a calculated one from the Alexandria database"}, "ground_state": {"method": "r²SCAN", "program": "dft", "energy_above_hull_meV_per_atom": 40, "magnetic_order": "antiferromagnetic"}, "notes_on_the_results": {"notes": ["By Löwdin's projections in the DFT code, Au's d orbitals hold 9.61 electrons, and dxy + dx²−y² − (dxz + dyz)/2 − dz² is −0.02, with z along the axis of Vzz. These counts move charge from anions to cations, so they compare only between sites with like neighbours, and to about 0.03 electron. A positive imbalance makes Vzz more positive, but uneven p orbitals, which aren't counted, often outweigh it.", "The gradient at Au is less sure than the known error says. Those of linear gold(I) were 11 to 38% too small, and those of square-planar gold(III) up to 1.9 mm/s off, most of all where the measured one is near zero.", "At Mn and Ga, a coarser mesh of k-points may change the gradient by up to a quarter, or by 0.04 × 10²¹ V/m² where it is small.", "Where the asymmetry is near 1, Vzz's sign and axis say little.", "The remaining notes are on the crystal's structure and ground state.", "In its magnetic order, a distortion strains the crystal by up to 0.4%, which is averaged out in the structure that is given."]}, "run_times": {"this_property": ["r²SCAN single point with electric field gradients (12 atoms, 1,008 k-points, spin-polarised): 78 s on 16 vCPUs (Intel Xeon).", "r²SCAN single point with electric field gradients on a coarser k-mesh as a check (12 atoms, 480 k-points, spin-polarised): 71 s on 16 vCPUs (Intel Xeon).", "r²SCAN single point (12 atoms, 504 k-points, spin-polarised): 56 s on 16 vCPUs (Intel Xeon).", "Together these used 55 vCPU-minutes."]}}